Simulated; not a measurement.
{"formula": "Cs2UBr6", "space_group": "Fm-3m", "property": "electric field gradients and quadrupole couplings", "method": {"name": "r²SCAN+U (U = 1 eV on uranium)", "program": "dft", "known_error": "In our tests on 74 crystals, none a known magnet or with a U, 83 quadrupole couplings lay typically 10% from the measured ones, but small ones can be far off, and in four salts with nearly degenerate d orbitals Fe's Mössbauer splittings were mostly 1.6 to 3 times too large."}, "notes": ["The gradients are for atoms at rest. Vzz is the tensor's principal value of largest size. A coupling is the size of eQVzz/h, for the isotope's tabulated quadrupole moment Q (Stone, IAEA, INDC(NDS)-0833, 2021).", "Spin–orbit coupling is left out, which can move the gradients at and beside U. In our tests it moved some heavy elements' by next to nothing, and Bi's in Bi₂Se₃ by over half.", "The gradients are those of the magnetic state, whose order, uneven filling of the orbitals or slight distortion can give a site a gradient or an asymmetry that the structure's symmetry forbids. Where it makes a site's atoms differ, the largest is given. An NQR line leaves out the hyperfine field of that order, which would split it.", "The remaining notes are on the crystal's structure and ground state.", "The ground state's moments on uranium are the spins alone, without the orbital moments that spin–orbit coupling brings. The real moments on uranium, and their order, may be quite different, or they may vanish.", "In our tests on UO₂, CeO₂ and CeF₃, the gap in r²SCAN+U was about 1 to 3 eV too narrow (against the measured gaps in Chen and Kaltsoyannis, J. Phys. Chem. C 126, 11426, 2022; Lukens et al., Chemical Science, 2023; and Itoh et al., Journal of Luminescence, 2009).", "With spin–orbit coupling a gap in r²SCAN+U is usually too narrow, so it needn't be nearer the real one than the gap without.", "r²SCAN+U can choose the wrong magnetic order, or give one to a crystal that really has none.", "With a U, an order of the f orbitals can distort a crystal far more than it really does."], "caution": "The crystal's structure or ground state is in some doubt; see the notes after the results.", "values": {"sites": {"Cs": {"Vzz_1e21_V_per_m2": 0.2, "asymmetry": 0.31, "isotope": "133Cs", "quadrupole_coupling_size_MHz": 0.017, "highest_NQR_line_MHz": 0.004}, "U": {"Vzz_1e21_V_per_m2": null}, "Br": {"Vzz_1e21_V_per_m2": 5.67, "asymmetry": 0.04, "Vzz_axis": "towards a neighbouring U", "isotope": "79Br", "quadrupole_coupling_size_MHz": 42.3, "highest_NQR_line_MHz": 21.2}}}, "structure": {"cell": {"a": 11.227}, "sites": [["Cs", "8c", 0.25, 0.25, 0.25], ["U", "4a", 0, 0, 0], ["Br", "24e", 0.2482, 0, 0]], "relaxed_in": "r²SCAN+U (U = 1 eV on uranium)", "starting_structure": "a guess, made by putting other elements into another crystal's structure, and relaxing or resizing it with learned potentials"}, "ground_state": {"method": "r²SCAN+U", "program": "dft", "energy_above_hull_meV_per_atom": 0, "magnetic_order": "ferromagnetic", "kind_of_order_is_decided_in_this_method": false}, "notes_on_the_results": {"notes": ["In 10²¹ V/m², Vzz comes out as +6.61 (asymmetry 0.01) at U. That isn't given as a value, since the f shell may be partly filled, and this calculation can't be relied on for which of its orbitals are filled.", "Among the atoms of Br, Vzz lies along 6 different directions.", "By Löwdin's projections, Br's p orbital along the axis of Vzz holds 1.72 electrons, and the two across it 1.80 each on average. These counts move charge from anions to cations, so they compare only between sites with like neighbours, and to about 0.03 electron. In our tests an imbalance of under 0.2 electron followed the gradient poorly.", "The remaining notes are on the crystal's structure and ground state.", "The crystal's relaxation began in space group P4/mnc with 18 atoms in the primitive cell, and ended within 0.03 Å of the higher symmetry of space group Fm-3m.", "The magnetic order is undecided, since the lowest states are too close to rank with confidence. The spins lie 7.9 Å or more apart and hardly couple, so they would be paramagnetic at all but the lowest temperatures.", "An order of the f orbitals shifts atoms by up to 0.02 Å, which is averaged out in the structure that is given.", "The electrons with a U may settle in several states, and this is the lowest that a search found in this cell."]}, "run_times": {"this_property": ["r²SCAN+U single point with electric field gradients (18 atoms, 60 k-points, spin-polarised): 34 s on 16 vCPUs (Intel Xeon).", "r²SCAN+U single point (18 atoms, 60 k-points, spin-polarised): 83 s on 16 vCPUs (Intel Xeon).", "Together these used 31 vCPU-minutes."]}}